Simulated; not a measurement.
{"formula": "Hf3Ti3NiSb2", "space_group": "P-62m", "property": "magnetic moments under pressure", "method": {"name": "r²SCAN, from cells of slightly less and more volume with the shape and atoms relaxed, at 0 K", "program": "dft", "known_error": "In our tests of r²SCAN on three strongly magnetic metals, the net moment's fall with pressure was within 12% of the measured one in two of them, but three times too small in YFe₂, and in 29 crystals whose d ln m/d ln V was 1 or more, another meta-GGA found no magnetic order in half, and typically differed by a factor of two in the rest."}, "notes": ["The values leave out spin–orbit coupling."], "caution": "Some of these results are doubtful; see the notes after them.", "values": {"log_moment_slope_with_log_volume": 23.2, "hydrostatic_bulk_modulus_GPa": 120}, "structure": {"cell": {"a": 7.348, "c": 3.655}, "sites": [["Hf", "3f", 0.3897, 0, 0], ["Ti", "3g", 0.7688, 0, 0.5], ["Ni", "1a", 0, 0, 0], ["Sb", "2d", "1/3", "2/3", 0.5]], "relaxed_in": "r²SCAN", "starting_structure": "a calculated one from the Open Quantum Materials Database"}, "ground_state": {"method": "r²SCAN", "program": "dft", "energy_above_hull_meV_per_atom": 0, "magnetic_order": "antiferromagnetic", "kind_of_order_is_decided_in_this_method": false}, "notes_on_the_results": {"notes": ["With 2% less and more volume (steps of 0.02 in ln V), and the shape and atoms relaxed, in the same magnetic order, the pressure changes by +2.52 and −2.27 GPa, which is a bulk modulus of 120 GPa. Each 1% of volume changes a by 0.24% and c by 0.51%.", "The integral of the spin density's size, which is 0.17 μB per atom, changes by −53.05% when squeezed and by +39.79% when stretched, so d ln m/d ln V is 23.21.", "Its elastic constants didn't settle whether the structure is mechanically stable, and these results are for it with its symmetry kept.", "The remaining notes are on the crystal's structure and ground state.", "The magnetic order is undecided, since the lowest states are too close to rank with confidence. Only some starts reach its moments, and DFT often gives such a metal moments that the real one lacks, so this one's may not be real."]}, "run_times": {"this_property": ["r²SCAN relaxation in a fixed cell, 7 runs (18 atoms, 245 k-points, spin-polarised): from 2.1 min (2 steps) to 5.1 min (4 steps) on 16 vCPUs (AMD EPYC), summing to 22 min."]}}